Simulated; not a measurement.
{"formula": "BaLaCrO4", "space_group": "I4mm", "property": "infrared spectrum", "method": {"name": "r²SCAN+U (U = 1 eV on Cr), from the harmonic vibrations at Γ and the Born charges, with those charges from Berry phases, and with the electronic permittivity in HSE06", "program": "dft", "known_error": "In our tests of r²SCAN on 200 measured infrared and Raman lines of 41 crystals, half of the frequencies were within 1.6% and nine in ten within 7%, soft ones worst, but no intensity was compared with a measurement; none of those tests was on a magnet."}, "notes": ["In our tests HSE06's electronic permittivity was 5% below the measured one in MnO, and 7 to 25% below PBEsol+U's in four oxides.", "By symmetry, the optical modes are B1, seen in Raman spectra alone; and 5A1 + 6E, seen in both Raman and infrared spectra.", "Only a few kinds of bond are examined in naming a mode's motion, so it may also stretch others.", "The magnetic order has less symmetry than the atoms, and the modes are averaged over its domains, so any splitting that it causes is left out.", "The lines are at their harmonic, transverse frequencies. Stability away from Γ wasn't calculated. Intensities are areas, averaged over directions and for a mole of the formula as it's written. A relative one has the largest as 100, and is null where symmetry forbids the line. Brackets give the direction of the field that is absorbed. Only the main shares of the kinetic energy are given.", "The remaining notes are on the crystal's structure and ground state.", "In our tests on oxides, the gap in r²SCAN with a U missed measured ones by 0.5 eV on average, and was about as often too wide as too narrow.", "r²SCAN+U can choose the wrong magnetic order, or give one to a crystal that really has none."], "caution": "Some of these results are doubtful; see the notes after them.", "structure": {"cell": {"a": 3.934, "c": 12.773}, "sites": [["Ba", "2a", 0, 0, 0], ["La", "2a", 0, 0, 0.2829], ["Cr", "2a", 0, 0, 0.645], ["O", "2a", 0, 0, 0.4738], ["O", "2a", 0, 0, 0.8008], ["O", "4b", 0, 0.5, 0.1547]], "relaxed_in": "r²SCAN+U (U = 1 eV on Cr)", "starting_structure": "a calculated one from the Alexandria database"}, "values": {"infrared_active_lines": 11, "strongest_line_cm-1": 383, "its_intensity_km_per_mol": 1482, "total_intensity_km_per_mol": 6371, "highest_polar_longitudinal_frequency_cm-1": 679, "lines": [{"frequency_cm-1": 95, "symmetry": "E (⊥ c)", "relative_intensity": 15, "raman_active": true, "kinetic_energy": "La 59%, Ba 31%"}, {"frequency_cm-1": 143, "symmetry": "E (⊥ c)", "relative_intensity": 59, "raman_active": true, "kinetic_energy": "O 46%, Ba 33%, Cr 21%"}, {"frequency_cm-1": 191, "symmetry": "A1 (∥ c)", "relative_intensity": 0, "raman_active": true, "kinetic_energy": "Ba 62%, La 24%"}, {"frequency_cm-1": 214, "symmetry": "A1 (∥ c)", "relative_intensity": 32, "raman_active": true, "kinetic_energy": "La 40%, Cr 31%, O 29%"}, {"frequency_cm-1": 260, "symmetry": "E (⊥ c)", "relative_intensity": 3, "raman_active": true, "kinetic_energy": "O 89%"}, {"frequency_cm-1": 271, "symmetry": "A1 (∥ c)", "relative_intensity": 96, "raman_active": true, "kinetic_energy": "O 68%, Cr 29%", "motion": "stretches Cr–O"}, {"frequency_cm-1": 281, "symmetry": "E (⊥ c)", "relative_intensity": 9, "raman_active": true, "kinetic_energy": "O 83%, Cr 16%"}, {"frequency_cm-1": 328, "symmetry": "B1", "relative_intensity": null, "raman_active": true, "kinetic_energy": "O 100%"}, {"frequency_cm-1": 383, "symmetry": "E (⊥ c)", "relative_intensity": 100, "raman_active": true, "kinetic_energy": "O 70%, Cr 30%"}, {"frequency_cm-1": 461, "symmetry": "A1 (∥ c)", "relative_intensity": 3, "raman_active": true, "kinetic_energy": "O 86%"}, {"frequency_cm-1": 526, "symmetry": "A1 (∥ c)", "relative_intensity": 19, "raman_active": true, "kinetic_energy": "O 97%", "motion": "stretches Cr–O"}, {"frequency_cm-1": 565, "symmetry": "E (⊥ c)", "relative_intensity": 94, "raman_active": true, "kinetic_energy": "O 88%", "motion": "stretches Cr–O"}]}, "ground_state": {"method": "r²SCAN+U", "program": "dft", "energy_above_hull_meV_per_atom": 6, "magnetic_order": "antiferromagnetic"}, "notes_on_the_results": {"notes": ["The second strongest line, at 271 cm⁻¹, is 96% as strong as the strongest, so a small error could make them change places.", "The Born charges, as means over directions and each element's atoms, are 2.79 for Ba, 4.12 for La, 3.38 for Cr and −2.57 for O. A line's dipole needn't follow from the mean Born charges, since their principal values run from −3.81 to −1.82 for O."]}, "run_times": {"this_property": ["r²SCAN+U finite-difference Γ-point phonons with their ground state (14 atoms, 96 k-points, spin-polarised): 5.5 min on 16 vCPUs (Intel Xeon).", "r²SCAN+U single point with Berry-phase polarisation, 19 runs (14 atoms, 6×6×6 k-mesh, spin-polarised): 8 to 65 s each on 16 vCPUs, summing to 9.3 min.", "HSE06 single point (14 atoms, 36 k-points, spin-polarised): 26 s on 16 vCPUs (Intel Xeon).", "HSE06 DFPT permittivity and Born charges with their ground state (14 atoms, 36 k-points, further k-points of its own for the field's response, spin-polarised): 2.9 min on 32 vCPUs (Intel Xeon).", "Together these used 5.6 vCPU-hours."]}}